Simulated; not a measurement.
{"formula": "EuCrO4", "space_group": "I4_1/amd", "property": "magnetic ground state among collinear orders", "method": {"name": "r²SCAN", "program": "dft", "known_error": "On oxides and halides that come out as metals without a U in our tests, it told rightly whether a magnet has a net moment or is an antiferromagnet in 25 of 44, and gave moments to 32 of 38 that have no magnetic order. Its competing phases and elements may have used one too. Put on one zero, their energies agreed within 0.13 meV per atom in nine of ten, but about one magnetic run in fifty ended in another state."}, "notes": ["The moments are spins alone, and a site's is that within a sphere whose radius is about 0.4 of its atom's shortest bond.", "The polarisation is averaged over about 0.1 eV.", "r²SCAN can make the volume of a compound of divalent Eu 5% too small. It also binds trivalent Eu too weakly, by about 0.6 eV for each Eu atom beyond its usual error, in our test against measurement.", "r²SCAN can give a metal moments that are too large, or that the real one lacks, and can choose the wrong order."], "caution": "Some of these results are doubtful; see the notes after them.", "values": {"magnetic_order": "ferromagnetic", "kind_of_order_is_decided_in_this_method": true, "net_moment_μB_per_formula_unit": 7.0, "magnetisation_T": 0.95, "site_moments_μB": {"Eu": 6.34, "Cr": 0.44, "O": -0.03}, "spin_polarisation_at_fermi_level_percent": 100, "whole_band_gap_of_the_insulating_spin_eV": 3.1, "list_of_orders": [{"order": "parallel spins", "energy_meV_per_magnetic_atom": 0}, {"order": "spins opposed in half of the Cr–Cr pairs at 4.00 Å, half at 6.08 Å and half of the Eu–Eu pairs at 4.00 Å", "energy_meV_per_magnetic_atom": 19.1}, {"order": "spins opposed in 1/4 of the Cr–Cr pairs at 4.00 Å, half at 6.08 Å and 3/4 of the Eu–Eu pairs at 4.00 Å (0.3 μB on Cr)", "energy_meV_per_magnetic_atom": 20}, {"order": "spins opposed in all of the Cr–Cr pairs at 4.00 Å, none at 6.08 Å and all of the Eu–Eu pairs at 4.00 Å (0.3 μB on Cr)", "energy_meV_per_magnetic_atom": 21}]}, "structure": {"origin_choice": 2, "cell": {"a": 7.328, "c": 6.371}, "sites": [["Eu", "4a", 0, 0.75, 0.125], ["Cr", "4b", 0, 0.25, 0.375], ["O", "16h", 0, 0.071, 0.2138]], "relaxed_in": "r²SCAN", "starting_structure": "a measured one from the Crystallography Open Database"}, "ground_state": {"method": "r²SCAN", "program": "dft", "energy_above_hull_meV_per_atom": 0}, "notes_on_the_results": {"notes": ["By their coarse meshes of k-points, the list's energies can be several meV off.", "Its Eu has a moment of about 6 μB, which marks it as trivalent, or nearly so. The real trivalent ion has no moment in its ground state, since its orbital moment, which is left out here, cancels its spin. r²SCAN also puts its one empty majority-spin 4f level at or just above the Fermi level, which closes any real gap or makes it far too narrow.", "This is the lowest state found from 18 collinear starts. The list's distances and energies, per Eu or Cr atom, are from rougher runs with fewer k-points, on the structure relaxed from parallel spins. With the two compared states relaxed and with the full k-points, the best other state lies 18.9 meV per Eu or Cr atom higher. The list leaves out further states, from +21 up.", "The Cr ions lie on a symmetry axis and, by a rough count from the net moment, may have their d level partly filled, and no run started from a Jahn–Teller distortion that alternates from ion to ion. So r²SCAN could have missed a gap that needs such a distortion, or an order of the orbitals or charges.", "It is a half-metal, with its gap in the minority spin. r²SCAN puts europium's filled 4f states too high, which often closes a gap, and then makes its magnetic order and spin polarisation unreliable. In that functional the crystal's electrons nearly fill whole bands, so the real one may well be a semiconductor."]}}